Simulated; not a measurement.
{"formula": "MnSiF6", "space_group": "R-3", "property": "relaxed structure and formation energy", "method": {"name": "r²SCAN+U (U = 1.7 eV on Mn)", "program": "dft", "known_error": "On oxides and halides with a U in our tests, it missed measured formation enthalpies by 0.03 eV per atom and volumes by 1% on average. Its competing phases and elements may have used any of our builds. Put on one zero, their energies agreed within 0.13 meV per atom in nine of ten, but about one magnetic run in fifty ended in another state."}, "notes": ["A learned potential took the relaxation's first steps, and DFT finished it. No distortion of lower symmetry was looked for, except any that an order of spins or orbitals brings, so the crystal may be unstable against one.", "The hull is built from a list of measured and predicted phases of these elements, in the same method. Most of those were relaxed by a learned potential and then loosely by DFT, which in a few left the potential's cell as it was.", "The energies of the metals with a U, and of O₂, F₂ and Cl₂, each have a shift that is fitted to measured formation enthalpies.", "In our tests on fluorides of Cr and Co, the method favoured the metal's higher valence by about 0.2 eV per metal atom, which bears on the energy above the hull.", "The formation energy is relative to Mn's fitted energy, diamond Si and F₂'s fitted energy.", "Our list of phases has no other structure of this formula, so none was compared.", "Its gap is called direct or indirect in the zone of the magnetic cell, which is twice as large as the crystal's primitive cell and folds its bands.", "In our tests on five chlorides and bromides, the gap in r²SCAN with a U was up to 1.5 eV too narrow. We have tested no fluoride, whose gap may be several eV too narrow.", "r²SCAN+U can choose the wrong magnetic order, or give one to a crystal that really has none."], "caution": "Some of these results are doubtful; see the notes after them.", "values": {"formation_energy_eV_per_atom": -3.285, "energy_above_hull_meV_per_atom": 0, "band_gap_eV": 5.75, "gap_is_direct": true, "least_direct_gap_eV": 5.75, "density_g_per_cm3": 3.43, "volume_Å3_per_atom": 11.94, "magnetic_order": "antiferromagnetic", "kind_of_order_is_decided_in_this_method": false, "net_moment_μB_per_formula_unit": 0.0, "dimensions_of_bonding": 3, "is_polar": false, "nearest_neighbours_Å": {"Si–F": 1.69, "Mn–F": 2.12}, "neighbours": {"Mn": "6 F at 2.12 Å [MnF₆ octahedron]", "Si": "6 F at 1.69 Å [SiF₆ octahedron]", "F": "1 Si at 1.69 Å and 1 Mn at 2.12 Å (Si–F–Mn 144°)"}, "shortest_distances_of_other_pairs_Å": {"Mn–Si": 3.63}, "lowest_mixture_of_other_formulas": [{"formula": "SiF4", "space_group": "I-43m", "share_of_atoms": 0.625, "formation_energy_eV_per_atom": -3.397, "structure_is_from": "the Materials Project"}, {"formula": "MnF2", "space_group": "P4_2/mnm", "share_of_atoms": 0.375, "formation_energy_eV_per_atom": -2.953, "structure_is_from": "the Materials Project"}], "energy_above_that_mixture_meV_per_atom": -54}, "structure": {"cell": {"a": 4.994, "c": 13.263}, "sites": [["Mn", "3a", 0, 0, 0], ["Si", "3b", 0, 0, 0.5], ["F", "18f", 0.0429, 0.4062, 0.2404]], "relaxed_in": "r²SCAN+U (U = 1.7 eV on Mn)", "before_relaxation": {"source": "a calculated one, made by putting other elements into a structure from the Materials Project or the Crystallography Open Database and relaxing it with the learned potential PET-OMat", "space_group": "R-3", "cell": {"a": 5.154, "c": 13.43}, "sites": [["Mn", "3a", 0, 0, 0], ["Si", "3b", 0, 0, 0.5], ["F", "18f", 0.0411, 0.4219, 0.2404]]}}, "notes_on_the_results": {"notes": ["The lowest orders that were compared lie within 1 meV per magnetic atom of each other, so in this method the crystal would order only below about 10 K, if at all, unless other pairs of spins couple more strongly.", "Through its 6 F, Mn shares corners with 6 Si. Through its 6 F, Si shares corners with 6 Mn.", "The relaxed crystal is itself among the listed phases, one built by analogy with a form of MnSnF₆.", "The magnetic order is undecided, since the lowest states are too close to rank with confidence.", "The gap depends on the order: in r²SCAN+U and on the same k-points, another state, with a net moment of 5.0 μB per formula unit, has a gap that is 0.37 eV narrower.", "Occupations of the d shells' natural orbitals, out of 1 for each spin, with U = 1.7 eV on Mn: Mn, majority 1.00 × 3, 0.99 × 2 and minority 0.06 × 2, 0.02 × 3."]}, "run_times": {"relaxation_and_ground_state": ["r²SCAN+U single point, 7 runs (spin-polarised): from 5 s (8 atoms, 4×4×4 k-mesh, light settings) to 16 s (8 atoms, 8×8×8 k-mesh) on 4 vCPUs (AMD EPYC), summing to 65 s.", "r²SCAN+U single point (16 atoms, 256 k-points, spin-polarised): 7 s on 16 vCPUs (AMD EPYC).", "r²SCAN+U relaxation (8 atoms, 98 k-points, spin-polarised, 7 steps): 9 s on 4 vCPUs (AMD EPYC).", "r²SCAN+U single point with band energies, 2 runs (16 atoms, 256 k-points, spin-polarised): 6 s (bands at 13 k-points) and 13 s (bands at 68 k-points) on 16 vCPUs (AMD EPYC).", "Together these used 12 vCPU-minutes."]}}